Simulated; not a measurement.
{"formula": "Pd3Pt3In2", "space_group": "Pmmm", "property": "plasma frequency and Fermi velocity", "method": {"name": "r²SCAN", "program": "The DFT code and BoltzTraP2 26.3.1", "known_error": "In our tests on 28 metals, its plasma frequencies missed the measured ones by 13% in the median and were mostly too high, most of all in the magnets Fe and FeSn, at 1.7 and 2.6 times the measured."}, "notes": ["BoltzTraP2 interpolated the bands from 12972 irreducible k-points. The sums over the Fermi surface are at 300 K, without spin–orbit coupling. The plasma frequency is Drude's, unscreened. All electrons are taken to have one mean free path λ, which isn't calculated. Correlations that make electrons heavier are left out."], "values": {"plasma_frequency_eV": 4.81, "rms_fermi_velocity_1e5_m_per_s": 4.39, "resistivity_times_mean_free_path_1e-16_ohm_m2": 10.8, "lowest_plasma_frequency_eV": 4.56, "highest_plasma_frequency_eV": 4.95, "resistivity_times_mean_free_path_along_best_axis_1e-16_ohm_m2": 10.4, "resistivity_times_mean_free_path_along_worst_axis_1e-16_ohm_m2": 11.6}, "structure": {"cell": {"a": 4.001, "b": 4.049, "c": 7.937}, "sites": [["Pd", "1a", 0, 0, 0], ["Pd", "1c", 0, 0, 0.5], ["Pd", "1f", 0.5, 0.5, 0], ["Pt", "1h", 0.5, 0.5, 0.5], ["Pt", "2r", 0, 0.5, 0.2507], ["In", "2s", 0.5, 0, 0.2478]], "relaxed_in": "r²SCAN", "starting_structure": "a calculated one from the Alexandria database"}, "ground_state": {"method": "r²SCAN", "program": "dft", "energy_above_hull_meV_per_atom": 10, "magnetic_order": "none"}, "notes_on_the_results": {"notes": ["The plasma frequency is 4.95 eV along a, 4.91 along c and 4.56 along b, with a root mean square of 4.81. On their own k-mesh, these sums have 0.74 states per eV and atom at the Fermi level.", "The resistivity times λ is 10.4 × 10⁻¹⁶ Ω m² along c, 10.4 along a and 11.6 along b, with a harmonic mean of 10.8."]}, "run_times": {"this_property": ["r²SCAN single point with band energies (8 atoms, 392 k-points, bands at 107 k-points): 20 s on 4 vCPUs (AMD EPYC).", "r²SCAN single point with band energies, 24 runs (8 atoms, 392 k-points): from 10 s (bands at 272 k-points) to 23 s (bands at 1,179 k-points) on 16 vCPUs (AMD EPYC), summing to 7.0 min.", "BoltzTraP2, band interpolation and Boltzmann transport, 4 runs (8 atoms, 8 bands): from 5 s (107 irreducible k-points) to 20 s (1,800 irreducible k-points) on 4 vCPUs (Intel Xeon), summing to 37 s.", "BoltzTraP2, band interpolation and Boltzmann transport, 2 runs (8 atoms, 8 bands): 83 s (4,777 irreducible k-points) and 10 min (12,972 irreducible k-points) on 32 vCPUs (AMD EPYC).", "Together these used 8.1 vCPU-hours."]}}